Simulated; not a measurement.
{"formula": "LaScIrO6", "space_group": "P-31c", "property": "magnetocrystalline anisotropy and orbital moments", "method": {"name": "r²SCAN with spin–orbit coupling, in the projected form, by second variation", "program": "dft", "known_error": "Our tests hardly cover such a crystal, and so don't give its error. r²SCAN has no unique form for spins that can tilt. On 60 random magnets with small cells, in the DFT code but with older PAW data and coarser k-meshes, the spin–orbit part in its multicollinear form, which we trust less, differed from the projected form's by a median of 21%, and had the other sign for 6. In the projected form, second variation came within 10% of self-consistent runs for 56 of the 58 of those that had both."}, "notes": ["These values belong to the calculated collinear order, which may well not be the real one, and another order would have others.", "With so heavy an element, second variation can be a third off a self-consistent result.", "With 4d and 5d ions we have set three insulators against measurements, whose sizes are uncertain by a factor of two or three. For SrRu₂O₆ and NaOsO₃ r²SCAN gave the measured easy axis, but a smaller size, by up to about five times, or fifteen with canting left out. For (NH₄)₂ReF₆, with rubidium standing in for its ammonium, it gave about twice the size that a powder's susceptibility suggests, and the other sign.", "The anisotropy is for 0 K, and includes the dipolar energy. We haven't tested the orbital moments against measurements.", "The remaining notes are on the crystal's structure and ground state.", "With spin–orbit coupling a gap in r²SCAN is usually too narrow, so it needn't be nearer the real one than the gap without.", "The magnetic orders were compared without spin–orbit coupling, which is strong on Ir, and can change which is lowest.", "r²SCAN can choose the wrong magnetic order, or give one to a crystal that really has none."], "caution": "The crystal's structure or ground state is in some doubt; see the notes after the results.", "values": {"anisotropy_constant_MJ_per_m3": 2.42, "anisotropy_energy_meV_per_magnetic_atom": 1.9, "easy_axis": "[103]", "hard_axis": "[120]", "direction_is_clear_of_the_known_error": null, "orbital_moments_μB": {"spins along [103]": {"Ir": -0.03, "O": 0.011}, "spins along [1 0 −0.09]": {"Ir": -0.024, "O": 0.011}}}, "structure": {"cell": {"a": 5.294, "c": 10.319}, "sites": [["La", "2b", 0, 0, 0], ["Sc", "2c", "1/3", "2/3", 0.25], ["Ir", "2d", "2/3", "1/3", 0.25], ["O", "12i", 0.0238, 0.3765, 0.6442]], "relaxed_in": "r²SCAN", "starting_structure": "a calculated one from the Alexandria database"}, "ground_state": {"method": "r²SCAN", "program": "dft", "energy_above_hull_meV_per_atom": 20, "magnetic_order": "antiferromagnetic", "kind_of_order_is_decided_in_this_method": null}, "notes_on_the_results": {"notes": ["In the calculated order, spins are opposed in 2/3 of the Ir–Ir pairs at 5.29 Å and in 1/3 at 6.00 Å. The real crystal's pattern can be another.", "These values may be far off, even in sign, since it is an insulator whose Ir has a d orbital of the minority spin that is 51% full.", "Spin–orbit coupling is added to the collinear state by second variation. In r²SCAN the spin moments within atomic spheres are Ir ±1.17, O ±0.17 μB. Without spin–orbit coupling, and on a rough k-mesh, the gap is about 0.9 eV.", "The easiest direction comes out as [103]. Spins along [1 0 −0.09] cost 1.89 meV per magnetic atom more, and along [120], the hardest, 2.52. The barrier between the first two is K = 2.42 MJ/m³, to within about 0.03 from the k-points and their smearing. The order has less symmetry than the crystal, and this is for the domain whose spins are reversed by the shortest step along [110] and kept by that along a.", "In meV per magnetic atom, the energy along [1 0 −0.09] less that along [103] is made of +1.89 from spin–orbit coupling in second variation and +0.00 from the dipolar fields between the atoms (without a sample's shape). Half the change in each element's spin–orbit energy is La −0.36, Sc +0.06, Ir +1.68, O +0.06. That splits what two elements cause together equally between them, and would add up to the first part if second order were exact.", "Orbital moments are means over a site's atoms, projected on orthogonalised (Löwdin) atomic orbitals, in second variation, and positive where parallel to the atom's spin.", "The dipolar part is summed over the spin density of the run without spin–orbit coupling. It leaves out each atom's field on itself, taking an atom to be all the points that lie nearest to it.", "In its projected form, r²SCAN sees the spin density only along the direction that is being tested, so a tilt of the spins away from that direction has no exchange field.", "The finest k-mesh has 360 points, with a smearing of 0.05 eV. The directions are compared by their free energies at that smearing. The PAW data and the cutoff, of 627 eV, are the defaults of the DFT code.", "The remaining notes are on the crystal's structure and ground state.", "The magnetic order is undecided, since the states that were compared may fill their orbitals differently.", "The ground state's band edges weren't searched for again with spin–orbit coupling, so its gap with that may be too wide.", "Without a U, the gap in r²SCAN of a compound with moments on an open d shell can be several times too narrow.", "Whether the kind of magnetic order is decided isn't given."]}, "run_times": {"this_property": ["r²SCAN single point (36 atoms, 45 k-points, spin-polarised): 56 s on 8 vCPUs (Intel Xeon).", "NumPy and SciPy, dipolar sum over the spin density: 29 s on 8 vCPUs (Intel Xeon).", "r²SCAN single point with force-theorem magnetic anisotropy, continued from the converged state (36 atoms, 45 k-points, 360-point k-mesh for the non-self-consistent bands, spin-polarised): 19 min on 8 vCPUs (Intel Xeon).", "Together these used 2.7 vCPU-hours."]}}